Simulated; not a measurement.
{"formula": "Sr2Bi", "space_group": "I4/mmm", "property": "Seebeck coefficient against doping and temperature", "of": {"carriers": "holes"}, "method": {"name": "Boltzmann equation at a constant relaxation time, on HSE06's bands with spin–orbit coupling, as our own script fitted them to its levels and r²SCAN's", "program": "The DFT code and BoltzTraP2 26.3.1", "known_error": "In our tests on five undoped semimetals at 300 K, it had the wrong sign in two, and missed the measured coefficients by 8 to 79 μV/K, while it gave another, Fe₂VAl, a false gap of about 1 eV. In later tests with the DFT code on ScAs and WSi₂, whose bands overlap by over 1 eV, it had the right signs, and missed their small coefficients by up to 7 μV/K. In our tests on 16 doped crystals with gaps under 1 eV in r²SCAN, it missed 66 measured coefficients by 20 μV/K in the median, and nine in ten by under 70."}, "notes": ["BoltzTraP2 interpolated the bands from 174 k-points that symmetry leaves distinct, and misses further points near the edges by about 1 meV.", "Each mass is that of one parabolic band with as many holes and the same conductivity or Seebeck coefficient. Those are of the holes alone, and count the undoped crystal's own among them.", "The values without an axis are for grains of all orientations side by side.", "While one sign of carrier conducts, the coefficient depends on how the relaxation time changes with energy, and not on its length. The second set of values has scattering in proportion to the density of states, which in doped crystals missed measurements by more, nearly always falling short, and sometimes had the wrong sign. Among undoped semimetals it had the measured sign in CoSi, NbP, NbAs, TaAs and ScAs, but on r²SCAN's bands not in Fe₂VAl.", "Doping only moves the Fermi level in the static crystal's bands, which is crude at 10²¹ per cm³. Phonon drag and polarons are left out, and whether the crystal can be so doped or so heated isn't calculated."], "caution": "Some of these results are doubtful; see the notes after them.", "values": {"net_doping_per_cm3": [1e+18, 1e+19, 1e+20, 1e+21], "seebeck_coefficient_microvolt_per_K": {"300 K": [5, 8, 33, 30], "600 K": [-15, -13, 4, 50], "900 K": [-26, -25, -13, 49]}, "seebeck_coefficient_with_scattering_by_density_of_states_microvolt_per_K": {"300 K": [-85, -82, -47, 31], "600 K": [-86, -85, -73, 36], "900 K": [-76, -76, -72, 8]}, "seebeck_coefficient_by_axis_microvolt_per_K": {"a": {"300 K": [-5, -2, 24, 32], "600 K": [-23, -21, -5, 52], "900 K": [-31, -30, -19, 50]}, "c": {"300 K": [153, 152, 136, 15], "600 K": [141, 141, 133, 34], "900 K": [80, 81, 88, 44]}}, "conductivity_over_relaxation_time_1e18_per_ohm_m_s": {"300 K": [7.4, 7.4, 7.8, 19], "600 K": [12, 12, 12, 19], "900 K": [15, 15, 15, 19]}, "conductivity_over_relaxation_time_by_axis_1e18_per_ohm_m_s": {"a": {"300 K": [10, 10, 11, 26], "600 K": [17, 16, 16, 26], "900 K": [22, 22, 21, 27]}, "c": {"300 K": [1.4, 1.4, 1.9, 6.2], "600 K": [1.8, 1.8, 2.2, 5.4], "900 K": [2.2, 2.2, 2.4, 4.8]}}, "undoped_seebeck_coefficient_microvolt_per_K": {"300 K": 5, "600 K": -15, "900 K": -26}, "undoped_seebeck_coefficient_with_scattering_by_density_of_states_microvolt_per_K": {"300 K": -85, "600 K": -86, "900 K": -76}, "undoped_seebeck_coefficient_by_axis_microvolt_per_K": {"a": {"300 K": -5, "600 K": -23, "900 K": -32}, "c": {"300 K": 154, "600 K": 141, "900 K": 79}}, "undoped_conductivity_over_relaxation_time_1e18_per_ohm_m_s": {"300 K": 7.4, "600 K": 12, "900 K": 15}, "undoped_conductivity_over_relaxation_time_by_axis_1e18_per_ohm_m_s": {"a": {"300 K": 10, "600 K": 17, "900 K": 22}, "c": {"300 K": 1.4, "600 K": 1.8, "900 K": 2.2}}, "undoped_carriers_of_each_sign_per_cm3": {"300 K": 1.3e+20, "600 K": 2.1e+20, "900 K": 2.8e+20}, "fermi_level_below_the_valence_band_top_eV": {"300 K": [0.0, 0.0, 0.02, 0.14], "600 K": [-0.01, -0.01, 0.01, 0.15], "900 K": [-0.03, -0.03, -0.01, 0.14]}, "conductivity_mass_in_electron_masses": {"300 K": [1.1, 1.1, 1.1, 1.5], "600 K": [1.3, 1.3, 1.3, 1.6], "900 K": [1.4, 1.4, 1.5, 1.7]}, "seebeck_mass_in_electron_masses": {"300 K": [2.3, 2.3, 2.2, 1.1], "600 K": [1.7, 1.7, 1.6, 1.1], "900 K": [1.4, 1.4, 1.3, 1.0]}, "highest_power_factor_over_relaxation_time_1e10_W_per_m_K2_s": {"300 K": 4.0, "600 K": 5.0, "900 K": 4.7}, "doping_at_that_power_factor_per_cm3": {"300 K": 5e+20, "600 K": 9e+20, "900 K": 1e+21}, "seebeck_coefficient_at_that_power_factor_microvolt_per_K": {"300 K": 58, "600 K": 53, "900 K": 49}, "overlap_of_these_bands_eV": 0.04}, "structure": {"cell": {"a": 5.083, "c": 17.989}, "sites": [["Sr", "4c", 0, 0.5, 0], ["Sr", "4e", 0, 0, 0.1771], ["Bi", "4e", 0, 0, 0.3646]], "relaxed_in": "r²SCAN+rVV10", "starting_structure": "a calculated one from the Materials Project"}, "ground_state": {"method": "r²SCAN+rVV10", "program": "dft", "energy_above_hull_meV_per_atom": 25, "magnetic_order": "none"}, "notes_on_the_results": {"notes": ["The bands are r²SCAN's, corrected by a fit to HSE06's own levels at 56 k-points. Near the edges the fit misses a point that is left out of it by about 11 meV, on average.", "The bands have an overlap of 0.04 eV, against an overlap of 0.09 eV in r²SCAN with spin–orbit coupling. A narrow gap or an overlap can change much with the method, and these results with it.", "Within 0.3 eV of their top, the valence bands have maxima at a point near k = (0.42, 0.42, 1) (4 valleys). Here k is in the reciprocal axes of the conventional cell. Valleys with a barrier of under 15 meV between them count as one.", "If the real crystal has a gap, even HSE06 may leave it too narrow or closed, since the structure was relaxed without one, which can move the bonds that set it.", "The undoped crystal's own electrons and holes change the coefficient by 10 μV/K or more up to 10²⁰ per cm³ at 300 K, up to 10²¹ at 600 K and up to 10²¹ at 900 K, and the second set's often at heavier doping and lower temperature too. Those values, of which some even have their sign reversed, hang on the overlap, and on giving electrons and holes the same relaxation time.", "The undoped values hang on the overlap, and the coefficient above all on the assumption that electrons and holes have the same relaxation time. At 300 K the two sets disagree even in its sign, so the bands alone don't settle it.", "The highest power factor is sought among the dopings of 10¹⁷ to 10²¹ per cm³ that give the coefficient the carriers' own sign, and leave the Fermi level within 0.5 eV of the overlap. At 900 K it is still rising at one of those limits. At 300, 600 and 900 K its coefficient is under 100 μV/K in size, so the carriers' own conduction of heat would leave a poor thermoelectric."]}, "run_times": {"this_property": ["r²SCAN single point, 2 runs (6 atoms): 5 s (75 k-points) and 11 s (392 k-points) on 4 vCPUs (AMD EPYC).", "r²SCAN single point with band energies, 3 runs (6 atoms, 243 k-points): from 14 s (bands at 45 k-points) to 17 s (bands at 111 k-points) on 4 vCPUs (AMD EPYC), summing to 45 s.", "r²SCAN single point with band energies (6 atoms, 243 k-points, bands at 280 k-points): 11 s on 16 vCPUs (AMD EPYC).", "r²SCAN+SOC single point with band energies, 7 runs (6 atoms, 243 k-points): from 10 s (bands at 4 k-points) to 34 s (bands at 104 k-points) on 16 vCPUs (AMD EPYC), summing to 2.2 min.", "Gaussian-process model of a hybrid's correction to the bands, 4 runs: 1 s each on 4 vCPUs, summing to 4 s.", "HSE06+SOC single point with band energies, 3 runs (6 atoms, 32 k-points, light settings): from 8.6 min (bands at 18 k-points) to 9.6 min (bands at 15 k-points) on 16 vCPUs (AMD EPYC), summing to 27 min.", "BoltzTraP2, band interpolation and Boltzmann transport (6 atoms, 5 bands, 174 irreducible k-points): 3 s on 4 vCPUs (Intel Xeon).", "BoltzTraP2, band interpolation and search for valleys (6 atoms, 5 bands, 174 irreducible k-points): 2 s on 4 vCPUs (Intel Xeon).", "Together these used 7.9 vCPU-hours."]}}